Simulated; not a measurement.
{"formula": "CaAgPaS4", "space_group": "Imma", "property": "relaxed structure and formation energy", "method": {"name": "r²SCAN+rVV10", "program": "dft", "known_error": "On compounds of Pa to Cm in our tests, with or without rVV10, it missed over 50 measured formation enthalpies by 0.07 to 0.08 eV per atom and 147 volumes by 2.2% on average. Its competing phases and elements may have used any of our builds. Put on one zero, their energies agreed within 0.13 meV per atom in nine of ten, but about one magnetic run in fifty ended in another state."}, "notes": ["A learned potential took the relaxation's first steps, and DFT finished it. No distortion of lower symmetry was looked for, except any that an order of spins or orbitals brings, so the crystal may be unstable against one.", "The values with spin–orbit coupling rest on a further run, with no atom moved. All the others leave it out. With Pa to Cm we haven't tested the coupling's effect on the formation energy against measurement, and it can differ much between functionals and between programs.", "The hull is built from a list of measured and predicted phases of these elements, in the same method. Most of those were relaxed by a learned potential and then loosely by DFT, which in a few left the potential's cell as it was.", "In our tests the cohesive energies of 22 transition metals missed by 0.4 eV per atom on average, and a compound carries its elements' errors in proportion.", "In our tests the cohesive energies of Th to Cm missed by up to 1 eV per atom.", "A label such as S1 counts that element's sites, in the structure's order.", "The formation energy is relative to fcc Ag, fcc Ca, tetragonal Pa and orthorhombic S₈.", "Our list of phases has no other structure of this formula, so none was compared.", "Few compounds of Pa have been made, so a missing competing phase is likelier than usual.", "Protactinium has no stable isotope, so this crystal is radioactive.", "r²SCAN+rVV10 puts Cu's and Ag's filled d levels too high, so such a compound's gap is typically 0.6 to 1.1 eV too narrow, and can close.", "With spin–orbit coupling a gap in r²SCAN+rVV10 is usually too narrow, so it needn't be nearer the real one than the gap without."], "values": {"formation_energy_eV_per_atom": -1.594, "energy_above_hull_meV_per_atom": 40, "cohesive_energy_eV_per_atom": 5.1, "band_gap_eV": 1.76, "gap_is_direct": false, "least_direct_gap_eV": 1.85, "density_g_per_cm3": 4.76, "volume_Å3_per_atom": 25.26, "magnetic_order": "none", "formation_energy_with_spin_orbit_eV_per_atom": -1.603, "band_gap_with_spin_orbit_eV": 1.58, "least_direct_gap_with_spin_orbit_eV": 1.63, "dimensions_of_bonding": 3, "is_polar": false, "nearest_neighbours_Å": {"Ag–S": 2.54, "Pa–S": 2.58, "Ca–S": 2.78}, "neighbours": {"Ag": "4 S (2 at 2.54 and 2 at 2.61 Å) [AgS₄ tetrahedron]", "Ca": "6 S (4 at 2.78 and 2 at 2.82 Å) [CaS₆ octahedron, angles 83 to 97°]", "Pa": "6 S (2 at 2.58 and 4 at 2.70 Å) [PaS₆ octahedron, angles 82 to 98°]", "S1": "1 Ag at 2.54 Å, 1 Pa at 2.58 Å and 2 Ca at 2.78 Å", "S2": "1 Ag at 2.61 Å, 2 Pa at 2.70 Å and 1 Ca at 2.82 Å"}, "shortest_distances_of_other_pairs_Å": {"Ca–Ca": 3.88, "Ca–Pa": 3.97}, "lowest_mixture_of_other_formulas": [{"formula": "AgPaS3", "space_group": "Cmcm", "share_of_atoms": 0.714, "formation_energy_eV_per_atom": -1.293, "structure_is_from": "our own calculations"}, {"formula": "CaS", "space_group": "Fm-3m", "share_of_atoms": 0.286, "formation_energy_eV_per_atom": -2.485, "structure_is_from": "the Materials Project"}], "energy_above_that_mixture_meV_per_atom": 40}, "structure": {"cell": {"a": 7.762, "b": 8.136, "c": 11.2}, "sites": [["Ag", "4e", 0, 0.25, 0.6397], ["Ca", "4c", 0.25, 0.25, 0.25], ["Pa", "4a", 0, 0, 0], ["S", "8h", 0, 0.0062, 0.2302], ["S", "8i", 0.2285, 0.25, 0.9982]], "relaxed_in": "r²SCAN+rVV10", "before_relaxation": {"source": "a calculated one from the Alexandria database", "space_group": "Imma", "cell": {"a": 7.904, "b": 8.19, "c": 11.27}, "sites": [["Ag", "4e", 0, 0.25, 0.6385], ["Ca", "4c", 0.25, 0.25, 0.25], ["Pa", "4a", 0, 0, 0], ["S", "8h", 0, 0.0078, 0.2296], ["S", "8i", 0.2242, 0.25, 0.9974]]}}, "notes_on_the_results": {"notes": ["Through its 4 S, Ag shares corners with 6 Ca and 6 Pa. Through its 6 S, Ca shares edges with 2 Ca and 4 Pa, and corners with 6 Ag. Through its 6 S, Pa shares edges with 4 Ca and 2 Pa, and corners with 6 Ag.", "No moments survive from a start with parallel spins.", "The band gap is indirect, from the zone-boundary point k = (0, 0.5, 0.5) to Γ. The least direct gap lies at Γ. Here k is in the reciprocal axes of the conventional cell."]}, "run_times": {"relaxation_and_ground_state": ["The learned potential PET-MAD, first guess at the structure, which DFT may not use (14 atoms): 12 s on 4 vCPUs (Intel Xeon).", "r²SCAN+rVV10 single point, 3 runs (14 atoms): from 9 s (16 k-points) to 22 s (5×5×5 k-mesh) on 4 vCPUs (Intel Xeon), summing to 52 s.", "r²SCAN+rVV10 relaxation (14 atoms, 3×3×3 k-mesh, 6 steps): 9 s on 16 vCPUs (AMD EPYC).", "r²SCAN+rVV10 single point with band energies, 2 runs (14 atoms, 3×3×3 k-mesh): 10 s (bands at 54 k-points) and 10 s (bands at 44 k-points) on 16 vCPUs (AMD EPYC).", "r²SCAN+rVV10+SOC single point with band energies, 2 runs (14 atoms, 16 k-points): 8 s (bands at 9 k-points) and 13 s (with a search for the band edges over many further k-points) on 16 vCPUs (AMD EPYC).", "Together these used 18 vCPU-minutes."]}}